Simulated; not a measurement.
{"formula": "LiAlBr4", "space_group": "P-42c", "property": "Bader charges", "method": {"name": "r²SCAN+rVV10, with Bader's analysis of the density", "program": "our DFT code", "known_error": "In our tests on over 100 crystals, our DFT code's and VASP's mean charges of an element differed by 0.01 e in the median, and by about 0.3 e at most, in perchlorates, where our DFT code's match a calculation with all the electrons."}, "notes": ["A Bader charge is not an oxidation state: in a salt it's usually smaller, and in an alloy it also counts how the atoms share the space.", "Our own script averages the atoms' charges, and gives any maximum of the density on a bond between two like atoms of a non-metal or metalloid to those atoms.", "The remaining notes are on the crystal's structure and ground state.", "The gap of a halide in r²SCAN+rVV10 is typically 25 to 35% too narrow, by our tests."], "values": {"mean_charges_e": {"Li": 0.9, "Al": 2.36, "Br": -0.81}, "mean_basin_volumes_Å3": {"Li": 3.8, "Al": 5.3, "Br": 42.4}}, "structure": {"cell": {"a": 5.775, "c": 10.724}, "sites": [["Li", "2e", 0, 0, 0], ["Al", "2b", 0.5, 0, 0.25], ["Br", "8n", 0.2413, 0.2736, 0.6282]], "relaxed_in": "r²SCAN+rVV10", "starting_structure": "a calculated one, made by putting other elements into a structure from the Materials Project or the Crystallography Open Database and relaxing it with the learned potential PET-OMat"}, "ground_state": {"method": "r²SCAN+rVV10", "program": "our DFT code", "energy_above_hull_meV_per_atom": 7, "magnetic_order": "none"}, "notes_on_the_results": {"notes": ["The remaining notes are on the crystal's structure and ground state.", "The crystal lies 7 meV per atom above another structure of this formula, one built by analogy with a form of LiGaBr₄, in space group P2_1/c."]}, "run_times": {"this_property": ["Our DFT code, r²SCAN+rVV10 single point with Bader charges (12 atoms, 128 k-points): 16 s on 4 vCPUs (Intel Xeon)."]}}